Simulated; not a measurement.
{"formula": "LaMgZn2", "space_group": "Fm-3m", "property": "surface energy and work function", "of": {"face": "(1 1 1)", "terminations": ["half a plane of Zn, with La at 1.02 Å beneath it as cut", "half a plane of Zn, with Mg at 1.02 Å beneath it as cut"]}, "method": {"name": "r²SCAN on a slab", "program": "dft", "known_error": "In our r²SCAN tests, work functions were 0.2 eV too low on average and up to 0.7 (37 faces of 16 crystals), and five elements' mean surface energies within 21% of measurement; compounds' are untested."}, "notes": ["The surface stress is rough: in our test on one face of a metal, it went from 0.8 to 1.9 N/m with the mesh and the thickness.", "The cut leaves half of one plane on each side, and a face that ends in a whole plane can have very different values.", "The cut breaks 13.9 La–Mg (3.53 Å), 13.9 La–Zn (3.06 Å) and 13.9 Mg–Zn (3.06 Å) bonds per nm², for the two new faces together.", "The slab's two sides differ, so its energy and stress are their means, and any pair of numbers is in the order of the terminations.", "The slab is bare and stoichiometric. A learned potential (PET-OMat) chose its cut and starting positions, from which r²SCAN relaxed it, with its middle held. A reconstruction may have been missed, and no other thickness was tried."], "structure": {"cell": {"a": 7.062}, "sites": [["La", "4a", 0, 0, 0], ["Mg", "4b", 0.5, 0.5, 0.5], ["Zn", "8c", 0.25, 0.25, 0.25]], "relaxed_in": "r²SCAN", "starting_structure": "a calculated one from the Alexandria database", "slab": {"atoms": 32, "thickness_A": 16.3, "surface_cell": {"a": 4.99, "b": 8.65, "gamma": 90.0}}}, "values": {"mean_surface_energy_J_per_m2": 1.07, "work_function_eV": [3.06, 3.42], "mean_tensile_surface_stress_averaged_over_directions_N_per_m": 1.2, "outer_atoms_move_out_from_slab_middle_A": [{"Zn": -0.4}, {"Zn": -0.27}]}, "ground_state": {"method": "r²SCAN", "program": "dft", "energy_above_hull_meV_per_atom": 0, "magnetic_order": "none"}, "notes_on_the_results": {"notes": ["Another cut of this face gives 1.09 J/m², as the mean of its two sides.", "Another cut of this face gives 1.12 J/m²."]}, "run_times": {"this_property": ["The learned potential PET-OMat, first guess at the structure, which DFT may not use (4 atoms): 9 s on 4 vCPUs (AMD EPYC).", "The learned potential PET-OMat, screening and relaxations of candidate slabs, 3 runs (at most 112 atoms): from 28 s (1 face) to 87 s (8 faces) on 16 vCPUs, summing to 2.5 min.", "r²SCAN relaxation in a fixed cell, 6 runs (cell with vacuum): from 16 s (16 atoms, 64 k-points, 4 steps) to 80 s (32 atoms, 32 k-points, 5 steps) on 16 vCPUs (AMD EPYC), summing to 4.1 min.", "r²SCAN single point, 7 runs: from 14 s (16 atoms, 121 k-points, cell with vacuum) to 82 s (32 atoms, 77 k-points, cell with vacuum) on 16 vCPUs, summing to 4.5 min.", "r²SCAN single point, 4 runs: from 19 s (4 atoms, 2,299 k-points) to 43 s (16 atoms, 121 k-points, cell with vacuum) on 4 vCPUs, summing to 1.9 min.", "Together these used 3.1 vCPU-hours.", "These runs were for 6 cuts of its faces together."]}}